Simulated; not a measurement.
{"formula": "Be2SnSiP4", "space_group": "I-4", "property": "Seebeck coefficient against doping and temperature", "of": {"carriers": "holes"}, "method": {"name": "Boltzmann equation at a constant relaxation time, on HSE06's bands with spin–orbit coupling, as our own script fitted them to its levels and r²SCAN's", "program": "The DFT code and BoltzTraP2 26.3.1"}, "notes": ["BoltzTraP2 interpolated the bands from 379 k-points that symmetry leaves distinct, and misses further points near the edges by about 2 meV.", "Each mass is that of one parabolic band with as many holes and the same conductivity or Seebeck coefficient.", "The values without an axis are for grains of all orientations side by side.", "While one sign of carrier conducts, the coefficient depends on how the relaxation time changes with energy, and not on its length. The second set of values has scattering in proportion to the density of states, which in doped crystals missed measurements by more, nearly always falling short, and sometimes had the wrong sign.", "Doping only moves the Fermi level in the static crystal's bands, which is crude at 10²¹ per cm³. Phonon drag and polarons are left out, and whether the crystal can be so doped or so heated isn't calculated.", "The remaining notes are on the crystal's structure and ground state.", "The gap in r²SCAN is typically 20 to 30% too narrow, by our tests."], "caution": "Some of these results are doubtful; see the notes after them.", "structure": {"cell": {"a": 5.262, "c": 10.539}, "sites": [["Be", "2a", 0, 0, 0], ["Be", "2c", 0, 0.5, 0.25], ["Sn", "2b", 0, 0, 0.5], ["Si", "2d", 0, 0.5, 0.75], ["P", "8g", 0.2187, 0.2283, 0.1327]], "relaxed_in": "r²SCAN", "starting_structure": "a calculated one from the Open Quantum Materials Database"}, "values": {"net_doping_per_cm3": [1e+18, 1e+19, 1e+20, 1e+21], "seebeck_coefficient_microvolt_per_K": {"300 K": [446, 261, 114, 43], "600 K": [573, 377, 200, 82], "900 K": [647, 450, 262, 117]}, "seebeck_coefficient_with_scattering_by_density_of_states_microvolt_per_K": {"300 K": [328, 158, 58, 19], "600 K": [466, 275, 117, 39], "900 K": [544, 349, 171, 60]}, "seebeck_coefficient_by_axis_microvolt_per_K": {"a": {"300 K": [450, 265, 116, 41], "600 K": [574, 379, 199, 81], "900 K": [646, 449, 260, 115]}, "c": {"300 K": [439, 254, 109, 47], "600 K": [570, 375, 200, 87], "900 K": [650, 453, 266, 120]}}, "conductivity_over_relaxation_time_1e18_per_ohm_m_s": {"300 K": [0.073, 0.72, 6.7, 54], "600 K": [0.066, 0.66, 6.3, 54], "900 K": [0.061, 0.61, 5.9, 53]}, "conductivity_over_relaxation_time_by_axis_1e18_per_ohm_m_s": {"a": {"300 K": [0.075, 0.74, 7.0, 56], "600 K": [0.069, 0.68, 6.6, 55], "900 K": [0.064, 0.63, 6.2, 54]}, "c": {"300 K": [0.07, 0.68, 6.0, 52], "600 K": [0.06, 0.6, 5.6, 51], "900 K": [0.056, 0.56, 5.4, 51]}}, "undoped_seebeck_coefficient_microvolt_per_K": {"900 K": 82}, "undoped_seebeck_coefficient_with_scattering_by_density_of_states_microvolt_per_K": {"900 K": -236}, "undoped_seebeck_coefficient_by_axis_microvolt_per_K": {"a": {"900 K": -18}, "c": {"900 K": 397}}, "undoped_conductivity_over_relaxation_time_1e18_per_ohm_m_s": {"900 K": 0.00027}, "undoped_conductivity_over_relaxation_time_by_axis_1e18_per_ohm_m_s": {"a": {"900 K": 0.0003}, "c": {"900 K": 0.00019}}, "undoped_carriers_of_each_sign_per_cm3": {"900 K": 2300000000000000.0}, "fermi_level_below_the_valence_band_top_eV": {"300 K": [-0.05, 0.01, 0.11, 0.34], "600 K": [-0.19, -0.07, 0.08, 0.33], "900 K": [-0.35, -0.17, 0.02, 0.31]}, "conductivity_mass_in_electron_masses": {"300 K": [0.38, 0.39, 0.42, 0.52], "600 K": [0.43, 0.43, 0.45, 0.52], "900 K": [0.46, 0.46, 0.47, 0.53]}, "seebeck_mass_in_electron_masses": {"300 K": [0.69, 0.74, 0.91, 1.5], "600 K": [0.93, 0.94, 1.0, 1.4], "900 K": [1.1, 1.1, 1.2, 1.5]}, "highest_power_factor_over_relaxation_time_1e10_W_per_m_K2_s": {"300 K": 10, "600 K": 37, "900 K": 73}, "doping_at_that_power_factor_per_cm3": {"300 K": 1e+21, "600 K": 1e+21, "900 K": 1e+21}, "seebeck_coefficient_at_that_power_factor_microvolt_per_K": {"300 K": 43, "600 K": 82, "900 K": 117}, "with_a_coefficient_of_at_least_100_microvolt_per_K": {"highest_power_factor_over_relaxation_time_1e10_W_per_m_K2_s": {"300 K": 8.7, "600 K": 35}, "doping_at_that_power_factor_per_cm3": {"300 K": 1e+20, "600 K": 6e+20}, "seebeck_coefficient_at_that_power_factor_microvolt_per_K": {"300 K": 101, "600 K": 100}}, "gap_of_these_bands_eV": 1.6}, "ground_state": {"method": "r²SCAN", "program": "dft", "energy_above_hull_meV_per_atom": 18, "magnetic_order": "none"}, "notes_on_the_results": {"notes": ["The bands are r²SCAN's, corrected by a fit to HSE06's own levels at 61 k-points. Near the edges the fit misses a point that is left out of it by about 2 meV, on average.", "The bands have a gap of 1.60 eV, against a gap of 1.15 eV in r²SCAN with spin–orbit coupling.", "Within 0.3 eV of their top, the valence bands have maxima at Γ (one valley) and at Γ (one valley, 0.06 eV lower).", "The undoped values hang on the gap, and the coefficient above all on the assumption that electrons and holes have the same relaxation time. At 900 K the two sets disagree even in its sign, so the bands alone don't settle it. At 900 K they hold only for a perfect crystal, since a real one's defects can outnumber so few carriers. At 900 K the coefficient can be tens of μV/K off, since the sums count no state over 18 kT from the Fermi level. At 300 and 600 K the gap is too wide for the sums to give them.", "The highest power factor is sought among the dopings of 10¹⁷ to 10²¹ per cm³ that give the coefficient the carriers' own sign, and leave the Fermi level within 0.5 eV of the gap. At 300, 600 and 900 K it is still rising at one of those limits. At 300 and 600 K its coefficient is under 100 μV/K in size, so the carriers' own conduction of heat would leave a poor thermoelectric."], "on_the_method": {"known_error": "In our only tests with gaps over 1 eV in r²SCAN, on three oxides and TiCoSb, whose gaps reach 2.2 eV, it fell short of all 14 measured coefficients, typically by a third."}}, "run_times": {"this_property": ["r²SCAN+SOC single point with band energies, 4 runs (8 atoms, 75 k-points): from 9 s (bands at 27 k-points) to 33 s (bands at 204 k-points) on 16 vCPUs (AMD EPYC), summing to 79 s.", "r²SCAN+SOC single point with band energies, 3 runs (8 atoms, 75 k-points): from 12 s (bands at 5 k-points) to 14 s (bands at 14 k-points) on 4 vCPUs (AMD EPYC), summing to 39 s.", "Gaussian-process model of a hybrid's correction to the bands, 3 runs: 1 to 4 s each on 4 vCPUs (Intel Xeon), summing to 7 s.", "HSE06+SOC single point with band energies, 2 runs (8 atoms, 4×4×4 k-mesh, light settings): 1.7 min (bands at 27 k-points) and 2.1 min (bands at 20 k-points) on 16 vCPUs (AMD EPYC).", "BoltzTraP2, band interpolation and Boltzmann transport (8 atoms, 16 bands, 379 irreducible k-points): 19 s on 4 vCPUs (Intel Xeon).", "BoltzTraP2, band interpolation and search for valleys (8 atoms, 16 bands, 379 irreducible k-points): 27 s on 4 vCPUs (Intel Xeon).", "Together these used 89 vCPU-minutes."]}}